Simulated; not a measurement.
{"formula": "YSc2N3", "space_group": "P-3m1", "property": "point defect", "of": {"defect": "Mg on Sc's site"}, "method": {"name": "HSE06 supercell at one k-point, with the atoms held where r²SCAN left them after a search in PBEsol, and corrected for its size", "program": "VASP 6.6.1, with our DFT code for the band gap and the permittivities, and pydefect 0.10.1 for the correction"}, "notes": ["Charges from +1 to −1 were calculated, in a supercell of 54 atoms whose images lie 9.8 Å apart. There, at one mean-value k-point, away from Γ, VASP relaxed ten defect structures with PBEsol, and then, with r²SCAN, the best at each charge that the defect held. A relaxation stops, often at its first step in the second functional, once it is predicted to gain under 4 meV more in the first or 8 meV in the second, and that gain is counted. One that runs out of steps may have up to 50 meV left. The size correction (after Kumagai and Oba) uses a static permittivity of 59.", "Only the nearest neighbours are listed, so longer bonds may be left out.", "A shallow level's depth isn't the hybrid's own, since the model takes its mass and permittivity from the study in r²SCAN."], "caution": "Some of these results are doubtful; see the notes after them.", "structure": {"cell": {"a": 3.278, "c": 8.029}, "sites": [["Y", "1a", 0, 0, 0], ["Sc", "2d", "1/3", "2/3", 0.3404], ["N", "1b", 0, 0, 0.5], ["N", "2d", "1/3", "2/3", 0.8198]], "relaxed_in": "r²SCAN", "starting_structure": "a calculated one from the Open Quantum Materials Database"}, "values": {"host_band_gap_eV": 0.91, "stable_charges": [0, -1], "transition_levels": [{"charges": "0/-1", "above_valence_band_eV": 0.0, "below_conduction_band_eV": 0.91, "kind": "shallow acceptor"}]}, "ground_state": {"method": "r²SCAN", "program": "our DFT code", "energy_above_hull_meV_per_atom": 54, "magnetic_order": "none"}, "notes_on_the_results": {"notes": ["VASP then ran HSE06 on two of the defect's structures and on the perfect cell, with the atoms held. Those are the states that were stable in r²SCAN or might become so, and the hybrid hasn't tested any other charge. The valence-band top is the perfect cell's highest level, moved by r²SCAN's step from its k-point to the true top, and the gap of 0.9 eV is HSE06's by our DFT code.", "As the Fermi level rises through the gap, the defect's charge goes from 0 to −1. (0/−1) is shallow: no deeper state of its hole was found, and a hydrogen-like model with a calculated band mass of 0.42 free-electron masses binds it by under 0.01 eV. No positive state was found to be stable in the gap.", "Counting from the valence-band top, the study from r²SCAN's energies, in the same gap, has (0/−1) shallow, under 0.01 eV from the valence-band top by a hydrogen-like model.", "At a charge of −1, it has 6 N at 2.33 Å, where Sc had 6 N at 2.29 Å.", "In HSE06 some of the charge is in a band at a charge of 0, so that state is left out.", "These further numbers aren't settled. A state at a charge of 0 isn't counted, since some of the charge is in a band. If it is counted, then by HSE06's own states, at 0 and −1, (0/−1) lies 0.15 eV inside the valence band. The energy of so spread a hole depends on the cell. At its one k-point, the perfect crystal's highest filled level lies 0.44 eV below the valence-band top, and the hole gains up to 0.19 eV by exchange with itself.", "The remaining notes are on the crystal's structure and ground state.", "In r²SCAN, a gap as narrow as this crystal's is often half the real one, or less."], "on_the_method": {"known_error": "Only two deep acceptors' levels were checked, which were 0.06 and 0.13 eV deeper than measured."}}, "run_times": {"this_property": ["Our DFT code, r²SCAN single point (6 atoms, 144 k-points): 7 s on 4 vCPUs (Intel Xeon Platinum 8488C).", "Our DFT code, HSE06 single point with band energies (6 atoms, 243 k-points, bands at 1 k-point): 19 s on 16 vCPUs (AMD EPYC).", "Our DFT code, r²SCAN single point with band energies (6 atoms, 243 k-points, bands at 4 k-points): 4 s on 4 vCPUs (Intel Xeon 6975P-C).", "Our DFT code, r²SCAN DFPT Γ-point phonons, permittivity and Born charges with their ground state (6 atoms, 400 k-points, 1,176-point k-mesh for the density and further k-points of its own for the field's response): 26 s on 16 vCPUs (AMD EPYC).", "pydefect, finite-size charge corrections, 11 runs: 2 to 4 s each on 4 vCPUs, summing to 34 s.", "Its runs, timed or not, include those on the perfect crystal, and the semilocal search for the defect's structures."]}}